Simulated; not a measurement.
{"formula": "Ag2CdSnSe2S2", "space_group": "C2", "property": "band gap under pressure", "method": {"name": "r²SCAN+rVV10, from cells of slightly less and more volume with the shape and atoms relaxed, at 0 K", "program": "dft", "known_error": "In our tests of r²SCAN on nine mostly stiff crystals without moments, the gap's dE/d ln V was on average 1.0 eV from the measured one and its dE/dP 7 meV per GPa, though a soft crystal's error per GPa can be many times that."}, "notes": ["The slopes leave out spin–orbit coupling, which can change them.", "The remaining notes are on the crystal's structure and ground state.", "r²SCAN+rVV10 puts Cu's and Ag's filled d levels too high, so such a compound's gap is typically 0.6 to 1.1 eV too narrow, and can close."], "caution": "Some of these results are doubtful; see the notes after them.", "structure": {"cell": {"a": 13.42, "b": 5.813, "c": 5.84, "beta": 115.35}, "sites": [["Ag", "4c", 0.2498, 0, 0.2867], ["Cd", "2a", 0, 0.5089, 0], ["Sn", "2b", 0, 0.0143, 0.5], ["Se", "4c", 0.1295, 0.7674, 0.867], ["S", "4c", 0.1168, 0.2491, 0.372]], "relaxed_in": "r²SCAN+rVV10", "starting_structure": "a calculated one from the Open Quantum Materials Database"}, "values": {"gap_slope_with_pressure_meV_per_GPa": null, "gap_slope_with_log_volume_eV": null, "least_direct_gap_slope_with_log_volume_eV": null, "hydrostatic_bulk_modulus_GPa": 54.3}, "ground_state": {"method": "r²SCAN+rVV10", "program": "dft", "energy_above_hull_meV_per_atom": 20, "band_gap_eV": 0.4, "band_gap_with_spin_orbit_eV": 0.38, "magnetic_order": "none"}, "notes_on_the_results": {"notes": ["With 2% less and more volume (steps of 0.02 in ln V), and the shape and atoms relaxed, the pressure changes by +1.11 and −1.06 GPa, which is a bulk modulus of 54.3 GPa. Each 1% of volume changes a by 0.32%, b by 0.40% and c by 0.32%, and the angles too.", "The r²SCAN+rVV10 gap changes by +45 meV when squeezed and by −29 meV when stretched. Those make no single slope. The squeezed side alone gives a dE/d ln V of −2.27 eV and the stretched side −1.44, and neither counts as a result.", "The least direct gap changes by +45 meV when squeezed and by −29 meV when stretched. Those make no single slope. The squeezed side alone gives a dE/d ln V of −2.27 eV and the stretched side −1.44, and neither counts as a result."]}, "run_times": {"this_property": ["r²SCAN+rVV10 relaxation in a fixed cell, 9 runs (8 atoms, 200 k-points): from 19 s (3 steps) to 34 s (5 steps) on 16 vCPUs (AMD EPYC), summing to 3.9 min.", "r²SCAN+rVV10 single point with band energies, 2 runs (8 atoms, bands at 48 k-points): 12 s (128 k-points) and 12 s (120 k-points) on 16 vCPUs (AMD EPYC).", "r²SCAN+rVV10 single point with band energies (8 atoms, 120 k-points, bands at 48 k-points): 24 s on 4 vCPUs (AMD EPYC).", "Together these used 71 vCPU-minutes."]}}